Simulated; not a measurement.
{"formula": "Pd8Pt2Sn", "space_group": "C2/m", "property": "electric field gradients and quadrupole couplings", "method": {"name": "r²SCAN", "program": "our DFT code", "known_error": "These runs use's own PAW data, which differ from the ground state's."}, "notes": ["The gradients are for atoms at rest. Vzz is the tensor's principal value of largest size. A coupling is the size of eQVzz/h, for the isotope's tabulated quadrupole moment Q (Stone, IAEA, INDC(NDS)-0833, 2021). A site's number counts its element's sites in the structure's order.", "Spin–orbit coupling is left out, which can move the gradients at and beside Pt and Sn. In our tests it moved some heavy elements' by next to nothing, and Bi's in Bi₂Se₃ by over half.", "We haven't compared a gradient at Pt with measurement, so the known error doesn't cover it."], "caution": "Some of these results are doubtful; see the notes after them.", "values": {"sites": {"Pd1": {"Vzz_1e21_V_per_m2": 2.67, "asymmetry": 0.3, "isotope": "105Pd", "quadrupole_coupling_size_MHz": 42.6, "highest_NQR_line_MHz": 12.6}, "Pd2": {"Vzz_1e21_V_per_m2": 2.22, "asymmetry": 0.12, "isotope": "105Pd", "quadrupole_coupling_size_MHz": 35.4, "highest_NQR_line_MHz": 10.6}, "Pd3": {"Vzz_1e21_V_per_m2": -2.93, "asymmetry": 0.68, "isotope": "105Pd", "quadrupole_coupling_size_MHz": 46.8, "highest_NQR_line_MHz": 13.1}, "Pd4": {"Vzz_1e21_V_per_m2": -2.19, "asymmetry": 0.58, "isotope": "105Pd", "quadrupole_coupling_size_MHz": 34.9, "highest_NQR_line_MHz": 9.91}, "Pt": {"Vzz_1e21_V_per_m2": -5.66, "asymmetry": 0.13, "Vzz_axis": "at 44° to its shortest bond (to Pd)"}, "Sn": {"Vzz_1e21_V_per_m2": -1.64, "asymmetry": 0.47}}}, "structure": {"cell": {"a": 14.227, "b": 3.96, "c": 6.182, "beta": 104.65}, "sites": [["Pd", "4i", 0.091, 0, 0.4523], ["Pd", "4i", 0.1827, 0, 0.9077], ["Pd", "4i", 0.3637, 0, 0.8195], ["Pd", "4i", 0.4539, 0, 0.2734], ["Pt", "4i", 0.2738, 0, 0.3673], ["Sn", "2a", 0, 0, 0]], "relaxed_in": "r²SCAN", "starting_structure": "a calculated one from the Alexandria database"}, "ground_state": {"method": "r²SCAN", "program": "our DFT code", "energy_above_hull_meV_per_atom": 2, "magnetic_order": "none"}, "notes_on_the_results": {"notes": ["By Löwdin's projections in our DFT code, Pt's d orbitals hold 8.99 electrons, and dxy + dx²−y² − (dxz + dyz)/2 − dz² is −0.10, with z along the axis of Vzz. These counts move charge from anions to cations, so they compare only between sites with like neighbours, and to about 0.03 electron. A positive imbalance makes Vzz more positive, but uneven p orbitals, which aren't counted, often outweigh it.", "The gradient at Pd1, Pd2, Pd3, Pd4 and Pt is what is left of large parts that cancel. In our repeats of gradients over 0.3 × 10²¹ V/m² that passed our other checks, our DFT code's and VASP's sizes differed by over a quarter at 3 of 36 sites of Pd.", "At Pd1, Pd2, Pd3, Pd4 and Sn, a coarser mesh of k-points may change the gradient by up to a quarter, or by 0.04 × 10²¹ V/m² where it is small."]}, "run_times": {"this_property": ["Our DFT code, r²SCAN single point with electric field gradients (11 atoms, 1,280 k-points): 80 s on 16 vCPUs (Intel Xeon).", "Our DFT code, r²SCAN single point with electric field gradients on a coarser k-mesh as a check (11 atoms, 600 k-points): 48 s on 4 vCPUs (Intel Xeon).", "Our DFT code, r²SCAN single point (11 atoms, 600 k-points): 28 s on 16 vCPUs (AMD EPYC).", "Together these used 32 vCPU-minutes."]}}